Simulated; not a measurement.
{"material": "amorphous SiO₂/largely crystalline HfO₂ with an oxide layer of 50% Pb and 50% Sr", "family": "dipole layers between amorphous silica and largely crystalline hafnia", "design": {"dopant": "Sr", "codopant": "Pb", "share": 50}, "added_cations_1e14_per_cm2": {"Pb": 3.63, "Sr": 3.63}, "method": "Learned potentials made this structure. NEP89 quenched the two films, and PET-MAD relaxed them, and then, with every mass set to 25 u, melted the middle of the stack at 5000 K, held it at 3200 K for 4.5 ps, cooled it to 1400 K in 9 ps and then to 100 K, and relaxed it. r²SCAN at 500 eV (PAW, Γ point, dipole correction) then relaxed it for up to 12 steps, towards 0.12 eV/Å. Atoms tagged 0 stayed where the potentials put them, and those tagged 2 moved as one body. The undoped stacks' and crystalline oxides' values were calculated beforehand in the DFT code, with the same PAW files. A threshold shift is the vacuum step of a blank, which is the same stack with a layer of HfO₂, less this stack's.", "check_against_measurements": "This method missed its check: for six elements, differences between mean shifts were 0.32 V off, where 0.25 was allowed and predicting no change gives 0.44. That supports a large change's direction, and not its size. The other quantities are unchecked. No measured shift was compared for Pb. Measured with Sr alone, in other stacks: the most negative of five caps of unknown dose (Kirsch et al., Applied Physics Letters, 2008), whose shifts were 0.25 to 0.6 V in size (Sivasubramani et al., VLSI Symposium 2007).", "limits": "There is no silicon channel, gate metal or fixed charge, and the layer was put at the interface by hand. The potentials have no explicit long-range electrostatics. PET-MAD's energies favour large dipoles more than r²SCAN's do, so it probably exaggerates differences between layers. The slab's free faces can set its gap. The melt's height is fixed by an assumed volume for each oxide, which the added thickness mostly repeats.", "note": "This is one small glass. Its step scatters from glass to glass by 0.6 to 1.2 V, depending on the layer, so only the mean of many is a prediction. A state's shares are as the DFT code divides it among the atoms, and another division would give other shares.", "zero_of_the_shifts": "The blank only adds HfO₂ to HfO₂, which should shift nothing, yet its vacuum step lies 0.26 ± 0.05 V from that of the stack with no layer, for an unknown cause. So the zero of these shifts is unsure by about that much, and those from the blank were mostly more negative than the measured ones.", "threshold_shift_of_all_cells_V": {"mean": -1.064, "standard_error": 0.081, "cells": 126, "mean_from_the_stack_with_no_layer": -0.791}, "r2SCAN": {"vacuum_step_hafnia_less_silica_eV": 0.336, "slab_gap_eV": 3.583, "highest_filled_state_shares": {"O": 0.8, "Si": 0.01, "Hf": 0.03, "Sr": 0.01, "Pb": 0.15}, "lowest_empty_state_shares": {"O": 0.65, "Si": 0.23, "Hf": 0.01, "Sr": 0.01, "Pb": 0.1}, "threshold_shift_V": -1.252, "largest_force_left_eV_per_angstrom": 0.242, "dopants": {"Pb": {"effective_coordination_number": 3.29, "oxygen_bond_angstrom": 2.312, "share_of_its_oxygens_on_Si": 0.4, "share_of_its_oxygens_on_Hf": 0.6}, "Sr": {"effective_coordination_number": 5.03, "oxygen_bond_angstrom": 2.516, "share_of_its_oxygens_on_Si": 0.41, "share_of_its_oxygens_on_Hf": 0.59}}, "Si_O_Si_bridges": 44, "oxygens_on_one_Si": 8, "O_O_bonds": 0}, "structure_from_the_learned_potentials": {"cell_angstrom": [10.5, 10.5, 30.0], "elements": "O O O O O O O O O O Si O O Si O Si O Si Si Si O O Si O Si Si O O O O O O O O O Si Si Si Si O O O O Si Si Si Si O O O O O O Si O Si Si Si O Si Si O O O Si O O O O O O O O O Hf O O Hf O O O O Hf Hf O Hf Hf O O O O O O O Hf Hf Hf O O O Hf O O O O Hf O O O O O Hf Hf O O O O Hf O O O Hf Hf O O Hf Hf O O O Hf O Hf O O Hf Hf O Hf O Hf O O O Sr O O O O O Sr Pb Sr O Pb Pb O O Sr Pb", "tags": "1111110101100110011011001100011111101000000011001010110101000101010000002122121222221111211211111221122111122212122222112121221122222111112122111111111111111111", "positions_angstrom": [[5.002, 6.706, 13.344], [6.226, 9.044, 13.158], [9.749, 10.198, 11.269], [1.488, 0.453, 10.148], [2.433, 6.366, 12.912], [1.569, 5.832, 15.42], [4.453, 9.65, 7.103], [8.905, 3.515, 13.05], [8.537, 1.467, 6.654], [8.813, 6.768, 11.326], [3.95, 5.817, 12.531], [7.376, 3.233, 5.341], [0.946, 4.693, 7.343], [3.789, 2.65, 12.863], [5.971, 0.116, 10.959], [6.876, 3.673, 9.265], [5.668, 2.308, 6.866], [5.389, 9.315, 11.788], [1.683, 2.05, 10.624], [7.638, 4.477, 6.382], [7.61, 4.625, 10.338], [6.966, 2.125, 9.813], [7.037, 1.801, 6.127], [3.736, 7.984, 9.162], [10.31, 3.632, 12.363], [10.481, 10.338, 9.856], [4.227, 7.091, 6.755], [0.634, 2.072, 6.935], [2.06, 8.692, 7.236], [1.049, 9.736, 13.3], [3.836, 9.455, 12.116], [4.131, 6.076, 10.919], [9.261, 0.708, 13.746], [0.454, 2.298, 11.648], [10.344, 6.536, 13.533], [10.15, 5.696, 7.367], [8.959, 7.135, 12.919], [1.544, 3.213, 7.672], [5.978, 0.838, 9.514], [6.539, 0.26, 5.75], [0.088, 8.867, 9.069], [5.784, 6.479, 8.732], [7.687, 3.846, 7.88], [4.573, 2.698, 7.992], [6.212, 7.595, 13.982], [4.884, 7.097, 9.923], [0.469, 8.68, 7.487], [9.09, 5.178, 6.242], [5.79, 8.085, 10.792], [5.279, 3.87, 8.907], [9.118, 8.698, 13.177], [10.352, 9.984, 6.711], [3.079, 2.319, 11.379], [9.976, 10.064, 12.947], [9.738, 0.863, 8.841], [1.229, 5.72, 13.878], [5.798, 6.813, 7.125], [9.046, 5.46, 10.389], [4.536, 1.378, 8.948], [9.944, 0.983, 7.241], [3.575, 8.362, 7.573], [7.586, 6.758, 13.698], [6.461, 5.6, 6.296], [4.077, 4.275, 12.858], [6.073, 9.755, 6.966], [2.79, 2.289, 14.082], [9.519, 5.755, 8.86], [6.605, 8.215, 6.814], [3.15, 3.108, 7.332], [6.627, 10.364, 8.382], [1.504, 2.949, 9.26], [10.481, 7.232, 6.97], [4.656, 1.202, 22.841], [6.361, 7.771, 20.868], [1.154, 7.923, 24.231], [1.151, 9.177, 22.648], [8.101, 5.062, 19.024], [6.402, 5.339, 23.13], [5.93, 7.877, 15.522], [1.156, 6.452, 22.843], [6.402, 3.964, 24.601], [8.15, 9.179, 22.648], [9.903, 5.34, 23.131], [4.655, 2.672, 24.232], [2.947, 7.76, 20.595], [1.014, 3.838, 20.475], [10.074, 1.063, 19.188], [9.909, 5.117, 21.015], [8.153, 6.454, 22.841], [6.415, 5.084, 21.058], [6.639, 2.568, 20.351], [1.157, 3.926, 22.651], [8.187, 0.173, 19.168], [4.315, 2.109, 19.448], [5.047, 8.814, 17.068], [1.151, 8.843, 20.457], [2.844, 0.781, 18.869], [2.905, 1.524, 24.658], [2.903, 3.965, 24.609], [3.249, 1.301, 16.978], [8.164, 3.828, 20.582], [9.899, 1.525, 24.658], [2.905, 6.775, 24.659], [5.067, 7.549, 18.605], [6.311, 10.329, 20.93], [6.525, 6.374, 19.406], [0.981, 7.623, 18.795], [6.403, 9.215, 24.606], [8.154, 1.207, 22.832], [4.654, 6.454, 22.839], [1.487, 2.171, 19.449], [9.901, 0.089, 23.132], [4.816, 3.736, 20.485], [6.402, 6.773, 24.658], [9.903, 6.775, 24.657], [4.66, 9.178, 22.646], [4.651, 3.927, 22.65], [2.903, 0.089, 23.131], [2.892, 10.338, 20.916], [9.979, 10.344, 20.982], [1.152, 1.202, 22.848], [4.607, 8.863, 20.583], [4.655, 7.923, 24.23], [8.034, 7.694, 18.954], [2.904, 9.216, 24.6], [8.153, 2.673, 24.227], [6.224, 0.935, 19.025], [9.639, 1.862, 17.413], [8.153, 3.931, 22.645], [6.408, 1.522, 24.655], [8.153, 7.924, 24.232], [9.902, 3.967, 24.602], [6.406, 0.087, 23.13], [2.916, 4.597, 20.834], [1.071, 10.188, 18.811], [9.818, 6.455, 19.029], [8.164, 9.055, 20.514], [0.798, 4.858, 18.801], [1.153, 2.675, 24.235], [6.42, 2.364, 17.542], [2.904, 5.337, 23.135], [9.898, 9.216, 24.603], [9.853, 7.859, 20.709], [6.41, 10.29, 17.206], [7.473, 1.758, 12.498], [3.164, 8.736, 16.654], [0.948, 4.204, 13.398], [5.171, 1.88, 13.09], [5.02, 4.903, 18.903], [4.576, 10.06, 18.902], [2.925, 6.252, 18.671], [3.211, 0.242, 14.65], [0.803, 8.06, 16.358], [10.247, 4.648, 11.063], [1.95, 8.523, 11.598], [7.893, 1.211, 16.118], [9.759, 6.393, 17.09], [9.72, 2.606, 20.433], [10.471, 4.197, 16.535], [4.532, 3.151, 16.806]]}, "structure_after_r2SCAN": {"cell_angstrom": [10.5, 10.5, 30.0], "elements": "O O O O O O O O O O Si O O Si O Si O Si Si Si O O Si O Si Si O O O O O O O O O Si Si Si Si O O O O Si Si Si Si O O O O O O Si O Si Si Si O Si Si O O O Si O O O O O O O O O Hf O O Hf O O O O Hf Hf O Hf Hf O O O O O O O Hf Hf Hf O O O Hf O O O O Hf O O O O O Hf Hf O O O O Hf O O O Hf Hf O O Hf Hf O O O Hf O Hf O O Hf Hf O Hf O Hf O O O Sr O O O O O Sr Pb Sr O Pb Pb O O Sr Pb", "tags": "1111110101100110011011001100011111101000000011001010110101000101010000002122121222221111211211111221122111122212122222112121221122222111112122111111111111111111", "positions_angstrom": [[5.126, 6.561, 13.09], [6.213, 8.944, 13.139], [9.647, 10.156, 11.222], [1.45, 0.416, 10.133], [2.498, 6.372, 13.009], [1.38, 5.672, 15.461], [4.453, 9.65, 7.103], [9.066, 3.553, 13.214], [8.537, 1.467, 6.654], [8.842, 6.783, 11.294], [3.931, 5.771, 12.43], [7.376, 3.233, 5.341], [0.946, 4.693, 7.343], [3.936, 2.597, 12.711], [6.024, 0.054, 10.922], [6.876, 3.673, 9.265], [5.668, 2.308, 6.866], [5.43, 9.252, 11.742], [1.661, 2.003, 10.598], [7.638, 4.477, 6.382], [7.608, 4.617, 10.346], [6.983, 2.119, 9.774], [7.037, 1.801, 6.127], [3.736, 7.984, 9.162], [10.388, 3.63, 12.355], [10.445, 10.319, 9.85], [4.227, 7.091, 6.755], [0.634, 2.072, 6.935], [2.06, 8.692, 7.236], [1.044, 9.755, 13.106], [3.857, 9.35, 11.946], [3.996, 6.097, 10.824], [9.267, 0.699, 13.674], [0.411, 2.264, 11.606], [10.381, 6.459, 13.46], [10.15, 5.696, 7.367], [8.992, 7.098, 12.896], [1.544, 3.213, 7.672], [5.978, 0.838, 9.514], [6.539, 0.26, 5.75], [0.088, 8.867, 9.069], [5.784, 6.479, 8.732], [7.687, 3.846, 7.88], [4.573, 2.698, 7.992], [6.197, 7.455, 13.896], [4.873, 7.09, 9.91], [0.469, 8.68, 7.487], [9.09, 5.178, 6.242], [5.852, 8.02, 10.754], [5.279, 3.87, 8.907], [9.188, 8.646, 13.237], [10.352, 9.984, 6.711], [3.058, 2.193, 11.34], [9.954, 10.048, 12.885], [9.738, 0.863, 8.841], [1.262, 5.658, 13.893], [5.798, 6.813, 7.125], [9.038, 5.46, 10.38], [4.536, 1.378, 8.948], [9.944, 0.983, 7.241], [3.575, 8.362, 7.573], [7.628, 6.704, 13.66], [6.461, 5.6, 6.296], [4.043, 4.228, 12.645], [6.073, 9.755, 6.966], [3.089, 2.268, 14.045], [9.519, 5.755, 8.86], [6.605, 8.215, 6.814], [3.15, 3.108, 7.332], [6.627, 10.364, 8.382], [1.504, 2.949, 9.26], [10.481, 7.232, 6.97], [3.799, 0.869, 22.259], [5.536, 7.456, 20.322], [0.297, 7.59, 23.648], [0.294, 8.844, 22.065], [7.274, 4.772, 18.422], [5.545, 5.006, 22.548], [5.696, 7.549, 15.388], [0.299, 6.118, 22.26], [5.545, 3.631, 24.018], [7.293, 8.846, 22.065], [9.046, 5.007, 22.548], [3.798, 2.338, 23.65], [2.087, 7.448, 20.055], [0.14, 3.528, 19.895], [9.199, 0.769, 18.611], [9.046, 4.803, 20.438], [7.296, 6.121, 22.258], [5.596, 4.767, 20.488], [5.799, 2.278, 19.753], [0.299, 3.593, 22.068], [7.312, -0.125, 18.594], [3.444, 1.795, 18.93], [4.409, 8.485, 16.628], [0.291, 8.521, 19.892], [1.976, 0.471, 18.375], [2.048, 1.191, 24.076], [2.046, 3.632, 24.026], [2.308, 0.981, 16.459], [7.335, 3.534, 19.998], [9.042, 1.192, 24.075], [2.048, 6.442, 24.076], [4.171, 7.238, 18.144], [5.44, 10.022, 20.348], [5.685, 6.061, 18.863], [0.186, 7.299, 18.251], [5.546, 8.882, 24.024], [7.297, 0.874, 22.25], [3.796, 6.121, 22.257], [0.614, 1.852, 18.884], [9.044, -0.244, 22.549], [3.971, 3.44, 19.926], [5.545, 6.44, 24.075], [9.046, 6.442, 24.074], [3.802, 8.845, 22.063], [3.793, 3.594, 22.067], [2.046, -0.244, 22.548], [2.023, 10.013, 20.32], [9.13, 10.021, 20.387], [0.295, 0.869, 22.265], [3.756, 8.518, 20.012], [3.798, 7.59, 23.648], [7.152, 7.417, 18.341], [2.047, 8.883, 24.017], [7.296, 2.34, 23.644], [5.35, 0.681, 18.493], [8.656, 1.704, 16.944], [7.296, 3.598, 22.062], [5.551, 1.189, 24.073], [7.295, 7.591, 23.649], [9.045, 3.634, 24.02], [5.549, -0.246, 22.548], [2.053, 4.27, 20.231], [0.205, 9.864, 18.18], [8.969, 6.168, 18.393], [7.306, 8.749, 19.925], [-0.116, 4.526, 18.212], [0.296, 2.342, 23.652], [5.446, 2.143, 16.968], [2.047, 5.004, 22.553], [9.041, 8.883, 24.02], [8.987, 7.538, 20.087], [5.545, 10.117, 16.6], [7.652, 1.813, 12.321], [2.627, 8.493, 15.902], [1.128, 4.172, 13.253], [5.389, 1.984, 12.721], [4.203, 4.63, 18.385], [3.748, 9.748, 18.323], [2.065, 5.847, 18.07], [2.952, -0.014, 14.506], [0.132, 7.976, 15.976], [10.212, 4.608, 11.045], [1.965, 8.408, 11.516], [6.893, 1.142, 15.611], [9.027, 6.194, 16.455], [8.864, 2.281, 19.89], [9.565, 3.925, 15.899], [3.469, 2.968, 16.3]]}, "run_times": ["melt and quench of 2 cells with the learned potential PET-MAD, 64 runs (160 atoms): 3,573 to 6,079 s each on 4 vCPUs (AMD EPYC, Intel Xeon).", "r²SCAN relaxation, 128 runs (160 atoms): 104 to 586 s each on 16 vCPUs (AMD EPYC, Intel Xeon).", "HSE06 single point, 4 runs (160 atoms): 405 to 635 s each on 16 vCPUs (AMD EPYC)."]}